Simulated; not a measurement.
{"series": "Permittivity and gap: rock-salt MgO with n times 1 B for Mg and 1 N for O, in the lowest arrangement found, stress-free", "what_changes": "the share", "about": "These values are gathered from the members' own records, and the series may have further members that aren't given here. A pair of members is compared in the methods that have both. The methods disagree on it if two put it in opposite orders, each by more than any stated margin, and it's otherwise too close to tell if one is within that margin. Signs are counted likewise. A percentage is null where the mean size is within the margin. Agreement between methods doesn't show that they're right.", "quantities": [{"quantity": "1000 over the mean static permittivity", "methods_and_checks": [{"for": ["n = 0"], "about": "DFT in VASP at 0 K, in small ordered cells, from structures that the learned potential PET-MAD proposed. Each functional has its own relaxations. Of the checks against measurements that bear on such cells, r²SCAN+rVV10 passed 2 and missed none, as the members' records say. Measured films of about Mg₁₃Be₃O₁₆ have a permittivity of 18 (Lee and others), nearly twice MgO's, which this method misses: r²SCAN+rVV10 gives about 9.6, against MgO's 9.5."}, {"for": ["n = 1 in 16 formula units, Mg₁₅BO₁₅N", "n = 2 in 16 formula units, Mg₁₄B₂O₁₄N₂"], "about": "DFT in VASP at 0 K, in small ordered cells, from structures that the learned potential PET-MAD proposed. Each functional has its own relaxations. Of the checks against measurements that bear on such cells, r²SCAN+rVV10 passed 2 and missed 1, as the members' records say. It missed the check of changes with doping and alloying. A doped cell is one arrangement in one shape of cell, either of which can decide the sign of a change. Measured films of about Mg₁₃Be₃O₁₆ have a permittivity of 18 (Lee and others), nearly twice MgO's, which this method misses: r²SCAN+rVV10 gives about 9.6, against MgO's 9.5."}], "members": [{"member": "n = 0", "r²SCAN+rVV10": 105.7, "PBEsol": 99.1, "LDA": 106.3}, {"member": "n = 1 in 16 formula units, Mg₁₅BO₁₅N", "note": "By formal charges, its ions' shifts give a polarisation in µC/cm² of 24.6 in r²SCAN+rVV10, 24.6 in PBEsol and 24.8 in the LDA.", "r²SCAN+rVV10": 101.5, "PBEsol": 95.0, "LDA": 102.0}, {"member": "n = 2 in 16 formula units, Mg₁₄B₂O₁₄N₂", "note": "By formal charges, its ions' shifts give a polarisation in µC/cm² of 36.7 in r²SCAN+rVV10, 37 in PBEsol and 37.2 in the LDA. Its own record lists a doubt.", "r²SCAN+rVV10": 102.1, "PBEsol": 95.9, "LDA": 102.8}], "agreement": {"margin": 0.8, "all methods": {"on_each_member's_sign": {"agree": 3, "disagree": 0}, "on_each_pair's_order": {"agree": 2, "disagree": 0, "too_close_to_tell": 1}}, "PBEsol against r²SCAN+rVV10": {"on_each_member's_sign": {"agree": 3, "disagree": 0}, "on_each_pair's_order": {"agree": 2, "disagree": 0, "too_close_to_tell": 1}, "mean_difference": -6.43, "mean_absolute_difference_as_percent_of_the_mean_size": 6.2, "mean_absolute_difference_in_changes_between_members_as_percent_of_their_mean_size": 9.5}, "LDA against r²SCAN+rVV10": {"on_each_member's_sign": {"agree": 3, "disagree": 0}, "on_each_pair's_order": {"agree": 2, "disagree": 0, "too_close_to_tell": 1}, "mean_difference": 0.6, "mean_absolute_difference_as_percent_of_the_mean_size": 0.6, "mean_absolute_difference_in_changes_between_members_as_percent_of_their_mean_size": 4.8}}}, {"quantity": "the permittivity between fields of ±1 MV/cm along the most polarisable axis", "methods_and_checks": [{"for": ["n = 0"], "about": "DFT in VASP at 0 K, in small ordered cells, from structures that the learned potential PET-MAD proposed. Each functional has its own relaxations. For such cells it has no check against measurements."}, {"for": ["n = 1 in 16 formula units, Mg₁₅BO₁₅N", "n = 2 in 16 formula units, Mg₁₄B₂O₁₄N₂"], "about": "DFT in VASP at 0 K, in small ordered cells, from structures that the learned potential PET-MAD proposed. Each functional has its own relaxations. For such cells it has no check against measurements. A doped cell is one arrangement in one shape of cell, either of which can decide the sign of a change."}], "members": [{"member": "n = 0", "r²SCAN+rVV10": 9.47, "PBEsol": 10.1, "LDA": 9.4}, {"member": "n = 1 in 16 formula units, Mg₁₅BO₁₅N", "r²SCAN+rVV10": 9.98, "PBEsol": 10.7, "LDA": 9.92}, {"member": "n = 2 in 16 formula units, Mg₁₄B₂O₁₄N₂", "note": "Its own record lists a doubt.", "r²SCAN+rVV10": 10.4, "PBEsol": 11.1, "LDA": 10.3}], "agreement": {"margin": 0.3, "all methods": {"on_each_member's_sign": {"agree": 3, "disagree": 0}, "on_each_pair's_order": {"agree": 3, "disagree": 0}}, "PBEsol against r²SCAN+rVV10": {"on_each_member's_sign": {"agree": 3, "disagree": 0}, "on_each_pair's_order": {"agree": 3, "disagree": 0}, "mean_difference": 0.683, "mean_absolute_difference_as_percent_of_the_mean_size": 6.9, "mean_absolute_difference_in_changes_between_members_as_percent_of_their_mean_size": 9.7}, "LDA against r²SCAN+rVV10": {"on_each_member's_sign": {"agree": 3, "disagree": 0}, "on_each_pair's_order": {"agree": 3, "disagree": 0}, "mean_difference": -0.0767, "mean_absolute_difference_as_percent_of_the_mean_size": 0.8, "mean_absolute_difference_in_changes_between_members_as_percent_of_their_mean_size": 4.3}}}, {"quantity": "the gap, in eV", "methods_and_checks": [{"for": ["n = 0"], "about": "DFT in VASP at 0 K, in small ordered cells, from structures that the learned potential PET-MAD proposed. Each functional has its own relaxations, but for the hybrids and any G₀W₀, which are on the r²SCAN+rVV10 structures. Of the checks against measurements that bear on such cells, HSE06 passed 1 and missed none, as the members' records say."}, {"for": ["n = 1 in 16 formula units, Mg₁₅BO₁₅N", "n = 2 in 16 formula units, Mg₁₄B₂O₁₄N₂"], "about": "DFT in VASP at 0 K, in small ordered cells, from structures that the learned potential PET-MAD proposed. Each functional has its own relaxations, but for the hybrids and any G₀W₀, which are on the r²SCAN+rVV10 structures. Of the checks against measurements that bear on such cells, HSE06 passed 1 and missed none, as the members' records say. A doped cell is one arrangement in one shape of cell, either of which can decide the sign of a change."}], "members": [{"member": "n = 0", "r²SCAN+rVV10": 5.75, "PBEsol": 4.65, "LDA": 5.04, "HSE06": 6.66, "dielectric-dependent hybrid": 8.11, "G₀W₀": 7.8}, {"member": "n = 1 in 16 formula units, Mg₁₅BO₁₅N", "r²SCAN+rVV10": 4.89, "PBEsol": 3.93, "LDA": 4.25, "HSE06": 5.78, "dielectric-dependent hybrid": 7.09}, {"member": "n = 2 in 16 formula units, Mg₁₄B₂O₁₄N₂", "note": "Its own record lists a doubt.", "r²SCAN+rVV10": 4.69, "PBEsol": 3.81, "LDA": 4.08, "HSE06": 5.6, "dielectric-dependent hybrid": 6.87}], "agreement": {"margin": 0.02, "all methods": {"on_each_member's_sign": {"agree": 3, "disagree": 0}, "on_each_pair's_order": {"agree": 3, "disagree": 0}}, "PBEsol against r²SCAN+rVV10": {"on_each_member's_sign": {"agree": 3, "disagree": 0}, "on_each_pair's_order": {"agree": 3, "disagree": 0}, "mean_difference": -0.98, "mean_absolute_difference_as_percent_of_the_mean_size": 19.2, "mean_absolute_difference_in_changes_between_members_as_percent_of_their_mean_size": 20.8}, "LDA against r²SCAN+rVV10": {"on_each_member's_sign": {"agree": 3, "disagree": 0}, "on_each_pair's_order": {"agree": 3, "disagree": 0}, "mean_difference": -0.653, "mean_absolute_difference_as_percent_of_the_mean_size": 12.8, "mean_absolute_difference_in_changes_between_members_as_percent_of_their_mean_size": 9.4}, "HSE06 against r²SCAN+rVV10": {"on_each_member's_sign": {"agree": 3, "disagree": 0}, "on_each_pair's_order": {"agree": 3, "disagree": 0}, "mean_difference": 0.903, "mean_absolute_difference_as_percent_of_the_mean_size": 17.7, "mean_absolute_difference_in_changes_between_members_as_percent_of_their_mean_size": 1.9}, "dielectric-dependent hybrid against r²SCAN+rVV10": {"on_each_member's_sign": {"agree": 3, "disagree": 0}, "on_each_pair's_order": {"agree": 3, "disagree": 0}, "mean_difference": 2.25, "mean_absolute_difference_as_percent_of_the_mean_size": 44.0, "mean_absolute_difference_in_changes_between_members_as_percent_of_their_mean_size": 17.0}}}]}